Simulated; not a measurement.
{"material": "amorphous SiO₂/largely crystalline HfO₂ with an oxide layer of 75% Zr and 25% Gd", "family": "dipole layers between amorphous silica and largely crystalline hafnia", "design": {"dopant": "Gd", "codopant": "Zr", "share": 75}, "added_cations_1e14_per_cm2": {"Gd": 1.81, "Zr": 5.44}, "method": "Learned potentials made this structure. NEP89 quenched the two films, and PET-MAD relaxed them, and then, with every mass set to 25 u, melted the middle of the stack at 5000 K, held it at 3200 K for 4.5 ps, cooled it to 1400 K in 9 ps and then to 100 K, and relaxed it. r²SCAN in VASP at 420 eV (PAW, Γ point, dipole correction) then relaxed it for up to 12 steps, towards 0.12 eV/Å. Atoms tagged 0 stayed where the potentials put them, and those tagged 2 moved as one body. A threshold shift is the vacuum step of a blank, which is the same stack with a layer of HfO₂, less this stack's. The learned potential is poor for open 4f shells, so it melted Y in place of Gd, and only the DFT relaxation tells the two apart. There Gd is trivalent, with its 4f electrons held in the core, so their levels are left out of the gap. Our DFT code has no PAW file of Eu, Gd or Yb with 4f in the core, so VASP calculated these cells. The undoped ones are our DFT code's.", "check_against_measurements": "This method missed its check: for six elements, differences between mean shifts were 0.32 V off, where 0.25 was allowed and predicting no change gives 0.44. That supports a large change's direction, and not its size. The other quantities are unchecked. Measured with Gd alone, in other stacks: about −0.35 V from a cap of unknown dose, though +0.11 V without the gate's silicon overlayer (Caraveo-Frescas et al., Applied Physics Letters, 2012). No measured shift was compared for Zr.", "limits": "There is no silicon channel, gate metal or fixed charge, and the layer was put at the interface by hand. The potentials have no explicit long-range electrostatics. PET-MAD's energies favour large dipoles more than r²SCAN's do, so it probably exaggerates differences between layers. The slab's free faces can set its gap. The melt's height is fixed by an assumed volume for each oxide, which the added thickness mostly repeats.", "note": "This is one small glass. Its step scatters from glass to glass by 0.6 to 1.2 V, depending on the layer, so only the mean of many is a prediction. A state's shares are of its weight inside VASP's PAW spheres, and another division would give other shares.", "zero_of_the_shifts": "The blank only adds HfO₂ to HfO₂, which should shift nothing, yet its vacuum step lies 0.26 ± 0.05 V from that of the stack with no layer, for an unknown cause. So the zero of these shifts is unsure by about that much, and those from the blank were mostly more negative than the measured ones. This layer's mean shift is negative from the blank and positive from the stack with no layer, so the calculation doesn't show which way it moves a threshold.", "threshold_shift_of_all_cells_V": {"mean": -0.094, "standard_error": 0.072, "cells": 128, "mean_from_the_stack_with_no_layer": 0.171}, "r2SCAN": {"vacuum_step_hafnia_less_silica_eV": -0.947, "slab_gap_eV": 4.213, "highest_filled_state_shares": {"Si": 0.0, "O": 0.9, "Hf": 0.1, "Gd": 0.0, "Zr": 0.01}, "lowest_empty_state_shares": {"Si": 0.02, "O": 0.15, "Hf": 0.28, "Gd": 0.15, "Zr": 0.41}, "threshold_shift_V": -0.526, "largest_force_left_eV_per_angstrom": 0.083, "dopants": {"Gd": {"effective_coordination_number": 4.94, "oxygen_bond_angstrom": 2.277, "share_of_its_oxygens_on_Si": 0.6, "share_of_its_oxygens_on_Hf": 0.5}, "Zr": {"effective_coordination_number": 5.29, "oxygen_bond_angstrom": 2.076, "share_of_its_oxygens_on_Si": 0.35, "share_of_its_oxygens_on_Hf": 0.71}}, "Si_O_Si_bridges": 40, "oxygens_on_one_Si": 16, "O_O_bonds": 0}, "structure_from_the_learned_potentials": {"cell_angstrom": [10.5, 10.5, 29.0], "elements": "Si Si O O O O O Si O O Si O O O Si O O O Si O O Si Si O O O O Si O O O O Si O Si O Si O Si O O O O O Si O Si Si Si O O Si Si O O O O O O Si O O O O O Si O Si Si O Si O O O O Hf O Hf Hf Hf O O O O O O Hf Hf Hf O O O Hf Hf Hf O O O O O Hf O O O O Hf Hf O O Hf O Hf O O O Hf Hf O O O Hf Hf O O Hf O Hf Hf O Hf O Hf O O O O O O O O O O O O O Gd O O O Zr O O O O Zr Zr O O Zr Zr O O O O Gd Zr O", "tags": "00011101010000001100100100011011000111101101111110000000010110110001011022212212211211211212211211212222111122221212121212111122212211111111222211111111111111111111111", "positions_angstrom": [[7.484, 8.54, 6.088], [7.099, 0.85, 6.077], [1.597, 6.34, 5.746], [4.113, 6.401, 10.644], [5.498, 4.649, 12.015], [5.748, 10.131, 11.801], [4.735, 9.194, 8.755], [0.57, 7.708, 11.554], [6.748, 2.186, 5.21], [10.256, 1.55, 11.075], [2.865, 2.581, 6.213], [6.34, 3.605, 7.321], [8.898, 7.745, 6.135], [1.711, 3.65, 5.776], [1.023, 4.974, 6.387], [5.766, 0.5, 6.976], [0.175, 1.047, 15.149], [8.584, 2.526, 14.081], [5.43, 6.338, 5.852], [4.28, 2.982, 5.573], [6.848, 1.956, 11.492], [6.027, 9.98, 8.227], [9.657, 0.68, 7.907], [10.182, 4.374, 9.897], [5.428, 6.012, 7.467], [2.886, 7.628, 7.703], [1.308, 4.886, 7.989], [5.782, 7.772, 16.576], [0.881, 6.649, 10.348], [9.919, 5.189, 6.196], [6.751, 0.256, 9.441], [8.11, 5.21, 12.839], [6.574, 5.019, 8.104], [10.076, 2.051, 8.701], [5.82, 3.424, 5.78], [1.754, 2.861, 10.096], [6.966, 0.395, 11.042], [4.397, 7.758, 12.8], [9.533, 5.857, 13.306], [6.456, 7.503, 5.422], [3.935, 1.482, 10.172], [8.389, 10.255, 11.473], [7.07, 8.876, 7.636], [9.801, 7.221, 12.429], [4.984, 5.024, 10.545], [6.377, 5.076, 9.687], [9.58, 2.293, 15.34], [3.438, 7.627, 11.471], [9.821, 10.472, 10.753], [3.097, 2.569, 7.813], [2.08, 8.963, 5.617], [1.762, 10.338, 6.447], [2.645, 7.499, 6.098], [8.332, 1.097, 7.097], [2.472, 10.2, 7.891], [7.482, 9.965, 5.276], [10.321, 6.966, 8.146], [2.91, 8.636, 10.254], [4.007, 6.961, 5.409], [0.412, 5.692, 9.131], [2.005, 7.56, 12.39], [2.395, 1.121, 5.692], [9.611, 10.154, 9.156], [4.031, 4.025, 9.752], [0.201, 0.15, 6.776], [9.241, 6.435, 7.025], [7.943, 5.784, 7.716], [0.163, 2.768, 9.991], [3.154, 8.936, 8.625], [0.315, 9.282, 11.244], [3.203, 2.692, 9.411], [5.884, 4.93, 5.124], [5.542, 4.205, 21.859], [5.545, 7.706, 21.853], [8.07, 0.712, 22.054], [0.36, 7.758, 19.7], [8.067, 7.71, 22.051], [4.286, 0.705, 23.437], [5.263, 0.503, 19.802], [9.536, 4.208, 23.449], [2.816, 7.702, 22.044], [0.828, 8.281, 17.766], [4.014, 0.557, 18.186], [0.295, 0.718, 21.855], [1.579, 2.489, 20.101], [1.856, 4.211, 18.087], [4.287, 4.203, 23.442], [2.244, 0.837, 14.66], [5.068, 0.472, 16.499], [5.576, 2.457, 23.817], [4.295, 2.537, 19.716], [0.291, 4.205, 21.866], [9.536, 7.708, 23.438], [4.528, 3.334, 15.188], [0.444, 4.31, 19.542], [3.136, 2.451, 23.871], [1.134, 9.551, 20.215], [8.987, 7.966, 19.304], [0.327, 9.46, 23.8], [4.285, 9.226, 19.911], [1.704, 9.456, 22.332], [0.294, 7.704, 21.855], [2.82, 0.708, 22.046], [3.137, 9.453, 23.858], [6.639, 0.634, 18.251], [0.28, 0.892, 19.734], [5.616, 4.215, 19.603], [0.019, 3.584, 15.667], [8.386, 5.963, 23.87], [9.539, 0.709, 23.44], [5.546, 0.715, 21.857], [1.7, 2.455, 22.345], [6.428, 7.476, 18.059], [5.575, 9.456, 23.804], [9.096, 8.749, 16.597], [6.952, 5.958, 22.342], [0.149, 10.069, 16.791], [8.067, 4.209, 22.062], [3.454, 5.146, 15.229], [3.137, 5.958, 23.868], [5.305, 7.548, 19.805], [6.954, 9.46, 22.341], [9.597, 2.711, 19.412], [4.22, 5.942, 19.089], [7.871, 2.322, 18.381], [6.787, 2.409, 20.227], [4.284, 7.703, 23.432], [1.699, 5.953, 22.344], [8.388, 9.459, 23.869], [3.221, 5.604, 17.293], [0.326, 5.96, 23.816], [6.952, 2.459, 22.347], [4.151, 7.478, 16.655], [4.285, 3.905, 17.356], [6.786, 9.396, 20.153], [8.803, 1.835, 16.66], [5.083, 2.257, 13.461], [6.552, 5.913, 20.309], [1.346, 6.016, 20.233], [6.96, 4.007, 18.189], [8.388, 2.458, 23.876], [5.575, 5.957, 23.809], [0.328, 2.455, 23.819], [2.816, 4.204, 22.06], [1.459, 9.46, 15.363], [6.168, 6.319, 13.378], [6.101, 4.412, 14.497], [9.497, 6.246, 14.888], [6.347, 7.063, 15.295], [4.363, 1.022, 12.054], [6.262, 9.33, 16.534], [5.922, 2.107, 16.011], [2.687, 0.371, 12.811], [3.284, 1.799, 16.17], [2.938, 2.351, 18.249], [7.8, 9.228, 18.31], [1.262, 0.917, 17.951], [1.494, 6.298, 16.054], [7.006, 3.257, 13.092], [10.106, 6.865, 16.712], [10.056, 5.675, 18.306], [9.343, 0.082, 18.582], [3.958, 10.063, 15.034], [0.372, 4.958, 13.067], [3.044, 8.1, 14.739], [1.417, 4.527, 14.679], [2.471, 2.928, 14.147]]}, "structure_after_r2SCAN": {"cell_angstrom": [10.5, 10.5, 29.0], "elements": "Si Si O O O O O Si O O Si O O O Si O O O Si O O Si Si O O O O Si O O O O Si O Si O Si O Si O O O O O Si O Si Si Si O O Si Si O O O O O O Si O O O O O Si O Si Si O Si O O O O Hf O Hf Hf Hf O O O O O O Hf Hf Hf O O O Hf Hf Hf O O O O O Hf O O O O Hf Hf O O Hf O Hf O O O Hf Hf O O O Hf Hf O O Hf O Hf Hf O Hf O Hf O O O O O O O O O O O O O Gd O O O Zr O O O O Zr Zr O O Zr Zr O O O O Gd Zr O", "tags": "00011101010000001100100100011011000111101101111110000000010110110001011022212212211211211212211211212222111122221212121212111122212211111111222211111111111111111111111", "positions_angstrom": [[7.484, 8.54, 6.088], [7.099, 0.85, 6.077], [1.597, 6.34, 5.746], [4.082, 6.504, 10.643], [5.331, 4.681, 11.971], [5.64, 10.12, 11.788], [4.735, 9.194, 8.755], [0.446, 7.71, 11.478], [6.748, 2.186, 5.21], [10.185, 1.562, 11.075], [2.865, 2.581, 6.213], [6.34, 3.605, 7.321], [8.898, 7.745, 6.135], [1.711, 3.65, 5.776], [1.023, 4.974, 6.387], [5.766, 0.5, 6.976], [-0.083, 1.19, 15.023], [8.293, 2.62, 14.041], [5.43, 6.338, 5.852], [4.28, 2.982, 5.573], [6.723, 1.956, 11.505], [6.027, 9.98, 8.227], [9.657, 0.68, 7.907], [10.153, 4.376, 9.88], [5.428, 6.012, 7.467], [2.886, 7.628, 7.703], [1.308, 4.886, 7.989], [5.517, 7.827, 16.517], [0.889, 6.646, 10.316], [9.919, 5.189, 6.196], [6.717, 0.262, 9.448], [7.872, 5.256, 12.785], [6.574, 5.019, 8.104], [10.076, 2.051, 8.701], [5.82, 3.424, 5.78], [1.721, 2.844, 10.1], [6.864, 0.402, 11.059], [4.201, 7.857, 12.831], [9.312, 5.897, 13.18], [6.456, 7.503, 5.422], [3.945, 1.555, 10.161], [8.302, 10.282, 11.486], [7.07, 8.876, 7.636], [9.608, 7.203, 12.223], [4.89, 5.088, 10.494], [6.316, 5.082, 9.68], [9.298, 2.393, 15.277], [3.315, 7.679, 11.471], [9.73, 10.492, 10.755], [3.097, 2.569, 7.813], [2.08, 8.963, 5.617], [1.762, 10.338, 6.447], [2.645, 7.499, 6.098], [8.332, 1.097, 7.097], [2.472, 10.2, 7.891], [7.482, 9.965, 5.276], [10.321, 6.966, 8.146], [2.848, 8.7, 10.247], [4.007, 6.961, 5.409], [0.4, 5.678, 9.12], [1.853, 7.577, 12.356], [2.395, 1.121, 5.692], [9.546, 10.165, 9.155], [3.902, 4.143, 9.682], [0.201, 0.15, 6.776], [9.241, 6.435, 7.025], [7.943, 5.784, 7.716], [0.129, 2.769, 10.004], [3.154, 8.936, 8.625], [0.225, 9.292, 11.218], [3.17, 2.741, 9.405], [5.884, 4.93, 5.124], [5.18, 4.31, 21.741], [5.183, 7.81, 21.735], [7.708, 0.817, 21.936], [0.043, 7.874, 19.588], [7.705, 7.815, 21.932], [3.924, 0.81, 23.319], [4.93, 0.579, 19.695], [9.174, 4.313, 23.33], [2.454, 7.807, 21.926], [0.467, 8.451, 17.657], [3.688, 0.647, 18.097], [-0.067, 0.823, 21.737], [1.249, 2.6, 19.998], [1.546, 4.308, 17.979], [3.925, 4.308, 23.324], [1.956, 0.923, 14.559], [4.744, 0.546, 16.41], [5.214, 2.562, 23.698], [3.986, 2.633, 19.609], [-0.07, 4.31, 21.748], [9.174, 7.813, 23.319], [4.215, 3.412, 15.107], [0.129, 4.426, 19.417], [2.774, 2.556, 23.753], [0.806, 9.661, 20.113], [8.679, 8.082, 19.197], [-0.034, 9.565, 23.682], [3.962, 9.308, 19.786], [1.342, 9.561, 22.214], [-0.068, 7.809, 21.737], [2.458, 0.813, 21.928], [2.775, 9.558, 23.74], [6.292, 0.73, 18.136], [-0.042, 1.006, 19.637], [5.318, 4.291, 19.482], [-0.317, 3.712, 15.632], [8.024, 6.068, 23.752], [9.177, 0.814, 23.322], [5.185, 0.82, 21.739], [1.338, 2.56, 22.227], [6.127, 7.595, 18.02], [5.214, 9.561, 23.686], [8.754, 8.911, 16.502], [6.59, 6.063, 22.224], [-0.226, 10.261, 16.673], [7.706, 4.314, 21.944], [3.156, 5.236, 15.141], [2.776, 6.063, 23.75], [4.967, 7.63, 19.712], [6.593, 9.565, 22.222], [9.292, 2.84, 19.27], [3.91, 6.019, 18.979], [7.566, 2.378, 18.291], [6.486, 2.507, 20.109], [3.923, 7.808, 23.314], [1.338, 6.058, 22.226], [8.027, 9.564, 23.75], [2.924, 5.67, 17.208], [-0.036, 6.065, 23.698], [6.59, 2.564, 22.229], [3.895, 7.517, 16.559], [3.968, 3.971, 17.248], [6.443, 9.512, 20.066], [8.574, 1.789, 16.586], [4.777, 2.322, 13.364], [6.21, 5.994, 20.196], [1.012, 6.124, 20.124], [6.65, 4.048, 18.062], [8.026, 2.563, 23.758], [5.214, 6.062, 23.691], [-0.034, 2.56, 23.701], [2.454, 4.309, 21.941], [1.118, 9.595, 15.29], [5.96, 6.411, 13.381], [5.788, 4.474, 14.447], [9.322, 6.397, 14.731], [6.221, 7.046, 15.351], [4.183, 0.968, 12.038], [5.92, 9.4, 16.427], [5.61, 2.154, 15.87], [2.418, 0.457, 12.715], [2.988, 1.854, 16.081], [2.617, 2.432, 18.152], [7.474, 9.336, 18.226], [0.915, 1.023, 17.854], [1.223, 6.417, 16.021], [6.721, 3.319, 13.038], [9.802, 7.026, 16.614], [9.772, 5.824, 18.198], [8.975, 0.219, 18.569], [3.649, 10.149, 14.93], [0.122, 4.952, 12.97], [2.688, 8.156, 14.709], [1.119, 4.625, 14.642], [2.165, 3.022, 14.121]]}, "run_times": ["melt and quench of 2 cells with the learned potential PET-MAD, 64 runs (167 atoms): 2,199 to 8,080 s each on 4 vCPUs (AMD EPYC, Intel Xeon).", "r²SCAN relaxation in VASP, 128 runs (167 atoms): 835 to 5,429 s each on 16 vCPUs (AMD EPYC, Intel Xeon).", "HSE06 single point in VASP, 4 runs (167 atoms): 1,705 to 3,071 s each on 16 vCPUs (AMD EPYC, Intel Xeon)."]}